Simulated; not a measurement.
{"formula": "CaAl2Te4", "space_group": "Cccm", "property": "electric field gradients and quadrupole couplings", "method": {"name": "r²SCAN+rVV10", "program": "dft", "known_error": "In our tests on 74 crystals, 83 quadrupole couplings of various elements lay typically 10% from the measured ones, and within 25% four times in five, though small ones can be far off."}, "notes": ["The gradients are for atoms at rest. Vzz is the tensor's principal value of largest size. A coupling is the size of eQVzz/h, for the isotope's tabulated quadrupole moment Q (Stone, IAEA, INDC(NDS)-0833, 2021). A site's number counts its element's sites in the structure's order.", "Spin–orbit coupling is left out, which can move the gradients at and beside Te. In our tests it moved some heavy elements' by next to nothing, and Bi's in Bi₂Se₃ by over half.", "The remaining notes are on the crystal's structure and ground state.", "The gap in r²SCAN+rVV10 is typically 20 to 30% too narrow, by our tests.", "With spin–orbit coupling a gap in r²SCAN+rVV10 is usually too narrow, so it needn't be nearer the real one than the gap without."], "caution": "Some of these results are doubtful; see the notes after them.", "values": {"sites": {"Ca": {"Vzz_1e21_V_per_m2": 0.81, "asymmetry": 0.93, "isotope": "43Ca", "quadrupole_coupling_size_MHz": 0.795, "highest_NQR_line_MHz": 0.155}, "Al": {"Vzz_1e21_V_per_m2": -0.46, "asymmetry": 0.64, "Vzz_axis": "at 29° to its shortest bond (to Te)", "isotope": "27Al", "quadrupole_coupling_size_MHz": 1.64, "highest_NQR_line_MHz": 0.459}, "Te1": {"Vzz_1e21_V_per_m2": -22.2, "asymmetry": 0.5}, "Te2": {"Vzz_1e21_V_per_m2": -22.1, "asymmetry": 0.56}}}, "structure": {"cell": {"a": 6.725, "b": 11.442, "c": 11.448}, "sites": [["Ca", "4a", 0, 0, 0.25], ["Al", "8l", 0.0013, 0.2594, 0], ["Te", "8k", 0.25, 0.25, 0.1769], ["Te", "8l", 0.2346, 0.9262, 0]], "relaxed_in": "r²SCAN+rVV10", "starting_structure": "a calculated one from the Alexandria database"}, "ground_state": {"method": "r²SCAN+rVV10", "program": "dft", "energy_above_hull_meV_per_atom": 8, "magnetic_order": "none"}, "notes_on_the_results": {"notes": ["By Löwdin's projections, Al's p orbital along the axis of Vzz holds 0.60 electrons, and the two across it 0.62 each on average. These counts move charge from anions to cations, so they compare only between sites with like neighbours, and to about 0.03 electron. In our tests an imbalance of under 0.2 electron followed the gradient poorly.", "Where the asymmetry is near 1, Vzz's sign and axis say little."]}, "run_times": {"this_property": ["r²SCAN+rVV10 single point with electric field gradients (14 atoms, 108 k-points): 13 s on 16 vCPUs (Intel Xeon).", "r²SCAN+rVV10 single point (14 atoms, 108 k-points): 16 s on 16 vCPUs (AMD EPYC).", "Together these used 7.7 vCPU-minutes."]}}